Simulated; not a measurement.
{"formula": "BiPO4", "space_group": "I4_1/amd", "property": "electric field gradients and quadrupole couplings", "method": {"name": "r²SCAN", "program": "dft", "known_error": "In our tests on 74 crystals, 83 quadrupole couplings of various elements lay typically 10% from the measured ones, and within 25% four times in five, though small ones can be far off."}, "notes": ["The gradients are for atoms at rest. Vzz is the tensor's principal value of largest size. A coupling is the size of eQVzz/h, for the isotope's tabulated quadrupole moment Q (Stone, IAEA, INDC(NDS)-0833, 2021, and for Bi arXiv:2503.19488). The gradients are calculated with harder PAW data than usual, which can change the gradients at elements other than Bi by about a tenth.", "Spin–orbit coupling is left out, which can move the gradients at and beside Bi. In our tests it moved some heavy elements' by next to nothing, and Bi's in Bi₂Se₃ by over half.", "The remaining notes are on the crystal's structure and ground state.", "With spin–orbit coupling a gap in r²SCAN is usually too narrow, so it needn't be nearer the real one than the gap without."], "caution": "The crystal's structure or ground state is in some doubt; see the notes after the results.", "structure": {"origin_choice": 2, "cell": {"a": 7.115, "c": 6.2}, "sites": [["Bi", "4a", 0, 0.75, 0.125], ["P", "4b", 0, 0.25, 0.375], ["O", "16h", 0, 0.0796, 0.2203]], "relaxed_in": "r²SCAN", "starting_structure": "a calculated one from the Alexandria database"}, "values": {"sites": {"Bi": {"Vzz_1e21_V_per_m2": -16.6, "asymmetry": 0.0, "Vzz_axis": "along c", "isotope": "209Bi", "quadrupole_coupling_size_MHz": 169, "highest_NQR_line_MHz": 28.2}, "P": {"Vzz_1e21_V_per_m2": -1.25, "asymmetry": 0.0}, "O": {"Vzz_1e21_V_per_m2": 9.51, "asymmetry": 0.37, "isotope": "17O", "quadrupole_coupling_size_MHz": 5.89, "highest_NQR_line_MHz": 1.72}}}, "ground_state": {"method": "r²SCAN", "program": "dft", "energy_above_hull_meV_per_atom": 31, "magnetic_order": "none"}, "notes_on_the_results": {"notes": ["By Löwdin's projections, Bi's p orbital along the axis of Vzz holds 0.46 electrons, and the two across it 0.45 each on average. These counts move charge from anions to cations, so they compare only between sites with like neighbours, and to about 0.03 electron. In our tests an imbalance of under 0.2 electron followed the gradient poorly.", "The remaining notes are on the crystal's structure and ground state.", "The crystal lies 31 meV per atom above another structure of this formula, one from the Materials Project in space group P2_1/c.", "Without spin–orbit coupling, a wide gap in r²SCAN of an oxide of Bi is typically within about 10% of the measured edge of absorption."]}, "run_times": {"this_property": ["r²SCAN single point with electric field gradients (12 atoms, 256 k-points, 800 eV cutoff): 9 s on 4 vCPUs (AMD EPYC).", "r²SCAN single point (12 atoms, 256 k-points): 8 s on 4 vCPUs (AMD EPYC).", "Together these used 68 vCPU-seconds."]}}